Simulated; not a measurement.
{"formula": "Y3AgAl3Ge2", "space_group": "P-62m", "property": "electric field gradients and quadrupole couplings", "method": {"name": "r²SCAN", "program": "dft", "known_error": "In our tests on 74 crystals, 83 quadrupole couplings of various elements lay typically 10% from the measured ones, and within 25% four times in five, though small ones can be far off."}, "notes": ["The gradients are for atoms at rest. Vzz is the tensor's principal value of largest size. A coupling is the size of eQVzz/h, for the isotope's tabulated quadrupole moment Q (Stone, IAEA, INDC(NDS)-0833, 2021)."], "caution": "Some of these results are doubtful; see the notes after them.", "structure": {"cell": {"a": 7.042, "c": 4.27}, "sites": [["Y", "3f", 0.4142, 0, 0], ["Ag", "1a", 0, 0, 0], ["Al", "3g", 0.7623, 0, 0.5], ["Ge", "2d", "1/3", "2/3", 0.5]], "relaxed_in": "r²SCAN", "starting_structure": "a calculated one from the Open Quantum Materials Database"}, "values": {"sites": {"Y": {"Vzz_1e21_V_per_m2": 1.76, "asymmetry": 0.29}, "Ag": {"Vzz_1e21_V_per_m2": -4.27, "asymmetry": 0.0}, "Al": {"Vzz_1e21_V_per_m2": -0.94, "asymmetry": 0.71, "Vzz_axis": "along c", "isotope": "27Al", "quadrupole_coupling_size_MHz": 3.35, "highest_NQR_line_MHz": 0.93}, "Ge": {"Vzz_1e21_V_per_m2": -9.81, "asymmetry": 0.0, "isotope": "73Ge", "quadrupole_coupling_size_MHz": 46.5, "highest_NQR_line_MHz": 7.75}}}, "ground_state": {"method": "r²SCAN", "program": "dft", "energy_above_hull_meV_per_atom": 0, "magnetic_order": "none"}, "notes_on_the_results": {"notes": ["By Löwdin's projections, Al's p orbital along the axis of Vzz holds 0.90 electrons, and the two across it 0.73 each on average. These counts move charge from anions to cations, so they compare only between sites with like neighbours, and to about 0.03 electron. In our tests an imbalance of under 0.2 electron followed the gradient poorly.", "At Y, Ag and Ge, a coarser mesh of k-points may change the gradient by up to a quarter, or by 0.04 × 10²¹ V/m² where it is small."]}, "run_times": {"this_property": ["r²SCAN single point with electric field gradients (9 atoms, 2,736 k-points): 19 s on 16 vCPUs (AMD EPYC).", "r²SCAN single point with electric field gradients (9 atoms, 1,215 k-points): 39 s on 4 vCPUs (AMD EPYC).", "r²SCAN single point (9 atoms, 588 k-points): 20 s on 4 vCPUs (AMD EPYC).", "Together these used 9.0 vCPU-minutes."]}}